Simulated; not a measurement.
{"formula": "MnAm6Si2S14", "space_group": "P3", "property": "magnetic ground state among collinear orders", "method": {"name": "r²SCAN", "program": "dft", "known_error": "On compounds of Ce, Yb and the actinides in our tests, it told rightly whether a magnet has a net moment or is an antiferromagnet in 29 of 41, and gave moments to 30 of 43 that have no magnetic order."}, "notes": ["The moments are spins alone, and a site's is that within a sphere whose radius is about 0.4 of its atom's shortest bond.", "A label such as Am1 counts that element's sites, in the structure's order.", "The values with spin–orbit coupling rest on a further run, with no atom moved and the spins started along c. All the others leave it out.", "The polarisation is averaged over about 0.1 eV.", "Nearly all the compounds of Am from which the hull is built are copies of like elements' compounds, so a missing competing phase is likelier than usual.", "A partly filled 5f shell has several states in r²SCAN, and a calculation can end in one that is up to 0.1 eV per atom above the lowest, with another gap and another ranking of the magnetic orders. In our tests against measurement, r²SCAN bound trivalent americium too weakly, by about 0.8 eV for each Am atom, and tetravalent by 0.4. So it can make americium divalent where it really isn't.", "The moments on americium are the spins alone, without the orbital moment. In trivalent americium, the usual kind, the orbital moment cancels the spin, so americium may really have no moment.", "Without a U, r²SCAN can turn an insulating sulfide or selenide with moments into a metal, as r²SCAN did GaV₄S₈ in our tests, though most such metals had no gap in HSE06 either.", "r²SCAN can give a metal moments that are too large, or that the real one lacks, and can choose the wrong order."], "caution": "Some of these results are doubtful; see the notes after them.", "values": {"magnetic_order": "ferromagnetic", "kind_of_order_is_decided_in_this_method": true, "net_moment_μB_per_formula_unit": 41.0, "magnetisation_T": 0.95, "site_moments_μB": {"Mn": 3.76, "Am1": 5.98, "Am2": 6.0, "S2": -0.04, "S3": -0.13, "S4": -0.06, "S5": -0.14, "S6": -0.05}, "spin_polarisation_at_fermi_level_percent": 100, "whole_band_gap_of_the_insulating_spin_eV": 2.32, "with_spin_orbit": {"sizes_of_spin_moments_μB": {"Mn": 3.8, "Am": 5.77}, "net_spin_moment_μB_per_formula_unit": 40.05}, "without_it_on_the_same_k_points": {"sizes_of_spin_moments_μB": {"Mn": 3.76, "Am": 5.99}, "net_spin_moment_μB_per_formula_unit": 41.0}, "list_of_orders": [{"order": "parallel spins", "energy_meV_per_magnetic_atom": 0}, {"order": "spins opposed in none of the Am1–Mn pairs at 3.45 Å, none of the Am2–Mn pairs at 3.54 Å, none of the Am1–Am2 pairs at 4.21 Å, 2/3 of the Am2–Am2 pairs at 4.73 Å, none of the Am2–Mn pairs at 5.25 Å, none of the Am1–Mn pairs at 5.39 Å and 2/3 of the Am1–Am2 pairs at 5.44 Å", "energy_meV_per_magnetic_atom": 13.7}, {"order": "spins opposed in none of the Am1–Mn pairs at 3.45 Å, 1/3 of the Am2–Mn pairs at 3.54 Å, 1/3 of the Am1–Am2 pairs at 4.21 Å, 2/3 of the Am2–Am2 pairs at 4.73 Å, 1/3 of the Am2–Mn pairs at 5.25 Å, none of the Am1–Mn pairs at 5.39 Å and 1/3 of the Am1–Am2 pairs at 5.44 Å", "energy_meV_per_magnetic_atom": 24}, {"order": "Am opposed to Mn (spins opposed in all of the Am1–Mn pairs at 3.45 Å, all of the Am2–Mn pairs at 3.54 Å, none of the Am1–Am2 pairs at 4.21 Å, none of the Am2–Am2 pairs at 4.73 Å, all of the Am2–Mn pairs at 5.25 Å, all of the Am1–Mn pairs at 5.39 Å and none of the Am1–Am2 pairs at 5.44 Å)", "energy_meV_per_magnetic_atom": 48}]}, "structure": {"cell": {"a": 10.057, "c": 5.75}, "sites": [["Mn", "1a", 0, 0, 0.0038], ["Am", "3d", 0.1269, 0.358, 0.2452], ["Am", "3d", 0.3591, 0.2338, 0.7315], ["Si", "1b", "1/3", "2/3", 0.662], ["Si", "1c", "2/3", "1/3", 0.1487], ["S", "1b", "1/3", "2/3", 0.0244], ["S", "1c", "2/3", "1/3", 0.5137], ["S", "3d", 0.0844, 0.2372, 0.7727], ["S", "3d", 0.1106, 0.587, 0.5173], ["S", "3d", 0.237, 0.1544, 0.2384], ["S", "3d", 0.5226, 0.1099, 0.01]], "relaxed_in": "r²SCAN", "starting_structure": "a guess, made by putting other elements into another crystal's structure, with its cell estimated from like compounds, by learned potentials and a fit to DFT's volumes"}, "ground_state": {"method": "r²SCAN", "program": "dft", "energy_above_hull_meV_per_atom": 0}, "notes_on_the_results": {"notes": ["By their coarse meshes of k-points, the list's energies can be several meV off.", "The pairs that S bridges at over 140° are Am–S–Mn at 5.25 Å (144°) and 5.39 Å (142°); and Am–S–Am at 5.48 Å (159°) and 5.50 Å (157°).", "This is the lowest state found from 12 collinear starts. The list's distances and energies, per Mn or Am atom, are from rougher runs with fewer k-points, on the structure relaxed from parallel spins. The list leaves out further states, from +37 up.", "It is a half-metal, with its gap in the minority spin. r²SCAN puts the filled 5f levels of americium too high and the empty ones too low, which can close a gap, and then makes its magnetic order and spin polarisation unreliable.", "Spin–orbit coupling takes the ground state's density of states at the Fermi level from 0.59 to 0.89 per eV per atom. So large a change may come from a sharp peak, and is then unreliable."]}}